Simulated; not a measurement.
{"title": "A matched pair for the selective deposition of Ru: Ru(tmm)(CO)₃, with CF₃COOH as the inhibitor, on Cu(111) and on SiOCH", "precursor": "Ru(tmm)(CO)₃ [tricarbonyl(trimethylenemethane)ruthenium]", "inhibitor": "CF₃COOH [trifluoroacetic acid]", "co-reactant": "H₂ [hydrogen]", "series": ["Selective deposition: Ru(tmm)(CO)₃ [tricarbonyl(trimethylenemethane)ruthenium], after each inhibitor, on two surfaces. The first is bare Cu(111), and the second is methylated amorphous SiO₂ (a model of SiOCH), with 2.8 Si–CH₃ and 1.4 OH per nm²"], "method": "Plane-wave PAW DFT, on periodic slabs. Learned potentials quenched any glass and proposed the poses and paths, and r²SCAN+rVV10 refined the lowest, so it gives the structures, bond lengths and charges. The other functionals' energies are single points on those structures, with hybrids only where the slab has a gap. A lower pose or path may exist, and only a few sorts of first reaction were searched. On a layer those were up to three sorts at what is left of the surface, and one attack on the inhibitor.", "known_errors": "Such calculations failed our test of whether they predict a measured selectivity. A kinetic rule, which we fixed beforehand, turned their energies into a call of growth on one surface, on the other, or with no selectivity. It was right for 22 of 50 published cases (44%), where always saying “no selectivity” is right for 25. Of the 25 selective cases it got 6 and had 3 backwards, and it called 9 of the other 25 selective. Where all the functionals agreed it was right for 19 of 38. On 24 further cases it got 11, as does that same guess. This tests the slabs, the energies and that rule together, and says nothing of any one energy's accuracy. The simpler comparisons of rates that are given here weren't tested themselves, and neither they nor the methods' agreement should be read as a forecast of whether or where a film grows. Each surface is one small, ideal patch, which is taken to stay as it is. A rate is that of the most reactive site that was found, however scarce, so a face with few such sites can seem as reactive as one with many. Steps, grain boundaries, dirt, later reactions, the precursor's decomposition in the gas and the growth of nuclei are left out, so a ratio of first steps' rates isn't a film's selectivity. This method's transition states missed our check against measurements: r²SCAN+rVV10 put 18 of 19, mostly of small molecules on silicon and metals, lower against the gas than experiments do, and was off by 0.38 eV on average (76% of their mean size, or 3.7 decades in a rate at 250 °C), and rev-vdW-DF2 by 0.30 eV (59%). A second check judged r²SCAN+rVV10's mean errors by pass marks that we fixed beforehand. Its measurements are mostly of small molecules, and its desorptions mostly of weakly bound ones, near 200 K. The 55 free-energy barriers to desorption from metals were 22% off, mostly too high, which passes, but is no better than guessing one value for all (rev-vdW-DF2 was 30% off, mostly too low, and misses). Without Au and Ag r²SCAN+rVV10's error is 32%, which would miss. The 31 on bare oxides and graphite were 18% off, which passes (rev-vdW-DF2 was 29% off, and misses). The 20 prefactors of desorption were 1.5 decades off, mostly too high, which only just passes, but is no better than guessing one value for all. The 16 free-energy barriers to a first reaction on metals were 26% off, mostly too low, which misses (rev-vdW-DF2 was 26% off, mostly too low, and misses). The 14 free-energy barriers to a layer's decomposition on metals were 51% off, mostly too high, which misses, and is no better than guessing one value for all (rev-vdW-DF2 was 50% off, and misses). The worst was four times too high, in a perfect layer that left its fragments no free site, and 3 more layers gave no value. The 10 chances that a precursor reacts at a collision were 4.2 decades off, too high in 8, which misses, and is no better than guessing one value for all (rev-vdW-DF2 was 4.0 decades off, too high in 8, and misses). About half of those references are our estimates from the dose that saturates a face, whereas the calculation is for its best site. The 12 chances that H₂ or CH₄ reacts at a collision with a metal were 1.6 decades off, too high in 12, which passes (rev-vdW-DF2 was 1.0 decades off, too high in 10, and passes). The 43 full layers' densities were 27% off, which misses. On metals the outcome was right for 42 of 43 molecules that react on heating, and 18 of 27 that leave whole, which misses. Another 5 of its slowest cases hadn't ended. No rate was checked for a precursor of Mo, Ru or Hf, on a native oxide, or for any precursor on a layer. The SiOCH slab may not be in its lowest form. ", "definitions": "Energies are electronic ones, in eV, with no zero-point term. A binding energy, a top and a reaction energy count from the surface and the molecule apart, and are negative where they lie lower. A reaction's top is its highest saddle, or what stands in for one, and its products may lie higher still. Its barrier is that top above the whole molecule's bound state, as it's given. No barrier was searched between that state and the gas or a path's start, so the desorption barrier is taken as the binding's size. A reaction's values are those of the site where its path was followed, and its product may lie lower at another. A table of the fastest reaction's rates takes each method's own fastest at each temperature. But on a layer each reaction's way in from the gas was followed too, and gives the top where it's the harder step. A layer's loss counts from the intact layer, with any co-reactant apart. It's that of one of the better-held molecules, so a weaker one may go sooner, and the last ones later. A method that has no value for it is given r²SCAN+rVV10's in the fates. Those and the uptakes are a freshly dosed layer's, before any co-reactant. A star marks what is bound to the surface, and ·H a molecule or ligand that has taken up a hydrogen.", "rates": {"about": "Rates are by transition-state theory, from each named method's energies on r²SCAN+rVV10's structures, with a value for each temperature. The spread is the range of the methods' logarithms. rev-vdW-DF2 and optB88-vdW are close kin, so their agreement shows little. Gases are ideal, with their translation, rigid rotation, symmetry number and spin. Calculated vibrations are r²SCAN+rVV10's harmonic ones, of the whole molecule and of the surface's light atoms that it engages. A small imaginary one counts as real, and any under 50 cm⁻¹ is raised to that. Estimated vibrations come from a rule of ours, which turns a gas's rigid motions into soft vibrations and is fitted to calculated ones, so their prefactors are only typical ones. On 919 calculated states, most of them outside that fit, it misses the free energy's thermal part by 12% on average (about 13-fold in a rate at 280 °C), and by far more with bulky ligands, so it's shifted to match a like calculated state where there is one. For a bulky precursor that is bonded or reacting on an insulator's layer, that shift instead comes from fits of ours to how tightly its structure is held, made on about 4,000 calculated states. With each face left out in turn, they miss those states' thermal part by 5% on average (about threefold in a rate at 250 °C). They're less sure in the most crowded states, and at a top that is no saddle. On a conductor's layer the same fits are used, and are less sure, since they were made on insulators. They're corrected there by half of their mean miss on the clean face, for that precursor or else for others. Every site is taken to cover 0.2 nm², to match the calculated one, to ignore its neighbours and to trap each molecule that strikes it while it's empty. Desorption follows from that by detailed balance. “At once” marks a constant over kT/h, about 10¹³ s⁻¹, where this theory fails and no spread is given. A reaction's rate is how fast an unreacted site is converted for good, if that were its only reaction. A product can fall back until its by-product leaves, or until a further step uses it up, which is assumed to take a second. Only the time that a site spends unreacted is counted, unless a reaction's note says otherwise, so a rate can exceed that step's. A layer's group that leaves as a molecule counts as lost only once it's in the gas. An H atom that splits off an arriving molecule on a metal is assumed not to return. The rate includes the wait for a molecule, so it can't exceed the collisions, and methods that all reach that limit may still differ on the barrier. Tunnelling, other conformers and a weakly bound molecule's free gliding are left out, so the spread isn't the whole error. These are single steps on an ideal face, and not rates of growth.", "celsius": [150, 250, 350], "pressures_Pa": {"precursor": 10, "inhibitor": 100, "co-reactant": 100}}, "surfaces": {"Cu(111)": {"is": "bare Cu(111)", "work_function_eV": {"r²SCAN+rVV10": 4.93}}, "SiOCH": {"is": "methylated amorphous SiO₂ (a model of SiOCH), with 2.8 Si–CH₃ and 1.4 OH per nm²", "note": "This is one patch of 1.5 nm² of one glass, whose sites differ from each other and from other patches'. It has strained small rings, and hollows about 5 Å deep. Its methyls are all on top, where a real low-k film also has them inside, and often pores.", "slab's_band_edges_from_the_vacuum_eV": {"r²SCAN+rVV10": {"highest_filled": -7.73, "lowest_empty": -1.43}, "HSE06-D3(BJ)": {"highest_filled": -8.57, "lowest_empty": -1.24}}}}, "precursor_on_the_clean_surfaces": {"Cu(111)": {"cell": "0.88 nm², 64 atoms before the gas, 4×4 k-points and 540 eV", "doubts": ["Some of these results are doubtful; see the notes after them."], "whole_molecule": {"held_by": "3 bonds between its C and the face's Cu and 3 bonds between its Ru and the face's Cu", "shortest_distances_Å": {"its C to the face's Cu": 1.97, "its Ru to the face's Cu": 2.8}, "its_most_stretched_bond": "Ru–C, by 7%", "bader_charge_of_the_bound_molecule_e": -0.49, "binding_energy_eV": {"r²SCAN+rVV10": -0.74, "rev-vdW-DF2": -0.19, "optB88-vdW": -0.2, "spread": "0.55 eV (74%)"}, "vibrations": "calculated", "desorption": {"log10_prefactor_per_second_at_250_C": 18.4, "log10_rate_constant_per_second": {"r²SCAN+rVV10": [10.4, 11.9, 12.9], "rev-vdW-DF2": ["at once", "at once", "at once"], "optB88-vdW": ["at once", "at once", "at once"]}}}, "fastest_reaction_by_r²SCAN+rVV10_at_250_C": {"equation": "Ru(tmm)(CO)₃ → Ru(tmm)(CO)₂* + CO*", "doubts": ["Its top is the highest structure on the lowest way through all that DFT's search calculated, and may be no true saddle.", "Some of these results are doubtful; see the notes after them."], "sort": "scission of its Ru–CO bond", "lengths_at_its_top_Å": {"Ru–C, parting": 2.1}, "bader_charge_of_the_gas's_atoms_at_its_end_e": -0.65, "barrier_eV": {"r²SCAN+rVV10": 0.12, "rev-vdW-DF2": 0.14, "optB88-vdW": 0.16, "spread": "0.04 eV (33%)"}, "top_eV": {"r²SCAN+rVV10": -0.62, "rev-vdW-DF2": -0.05, "optB88-vdW": -0.04, "spread": "0.58 eV (94%)"}, "reaction_energy_eV": {"r²SCAN+rVV10": -1.67, "rev-vdW-DF2": -1.08, "optB88-vdW": -1.12, "spread": "0.59 eV (35%)"}, "vibrations": "calculated", "log10_prefactor_per_second_at_250_C": 13.4, "notes_on_the_results": {"doubts": ["An approximate top stands in for its transition state, so its rate is rough. By r²SCAN+rVV10 at 250 °C its product mostly falls back, so its rate rests on the assumed further step, and would be higher if that is quicker, as when its parts move apart on the metal or one of them desorbs."]}}, "other_reactions": [{"equation": "Ru(tmm)(CO)₃ → Ru(CO)₃* + tmm*", "doubts": ["Some of these results are doubtful; see the notes after them."], "r²SCAN+rVV10": {"top_eV": -0.54, "reaction_energy_eV": -1.66}, "notes_on_the_results": {"doubts": ["At 250 °C its product mostly falls back.", "One of its bonds parts where no saddle was located, so its saddle is that of another stage.", "Its saddle is very loose, or another motion's.", "On its path the molecule comes near its periodic image, so the values include that contact."]}}, {"equation": "Ru(tmm)(CO)₃ → C₇H₅O₃Ru* + H*, by C–H scission", "r²SCAN+rVV10": {"reaction_energy_eV": -0.54}}], "notes_on_the_results": {"doubts": ["The lowest pose, at -1.38 eV in r²SCAN+rVV10, has one of the molecule's own bonds open. It isn't taken as the bound molecule, as a reaction's path opens such a bond on its way. That can be easy, and a molecule that settles in that pose is held more firmly, and may face higher barriers, than is given."]}}, "SiOCH": {"cell": "1.45 nm², 109 atoms before the gas, 1×1 k-points and 540 eV", "whole_molecule": {"held_by": "1 hydrogen bond between its O and the face's H", "shortest_distances_Å": {"its O to the face's H": 2.1}, "bader_charge_of_the_bound_molecule_e": 0.0, "binding_energy_eV": {"r²SCAN+rVV10": -0.62, "rev-vdW-DF2": -0.55, "optB88-vdW": -0.78, "HSE06-D3(BJ)": -0.7, "ωB97M-V": -0.64, "spread": "0.23 eV (37%)"}, "vibrations": "calculated", "desorption": {"log10_prefactor_per_second_at_250_C": 17.4, "log10_rate_constant_per_second": {"r²SCAN+rVV10": [11.4, 12.6, "at once"], "rev-vdW-DF2": [12.3, "at once", "at once"], "optB88-vdW": [9.5, 11.0, 12.0], "HSE06-D3(BJ)": [10.5, 11.8, 12.7], "ωB97M-V": [11.2, 12.4, "at once"], "spread": [2.8, null, null]}}}, "fastest_reaction_by_r²SCAN+rVV10_at_250_C": {"equation": "O–H* + Ru(tmm)(CO)₃ → O–Ru(CO)₃(tmm·H)*", "doubts": ["Some of these results are doubtful; see the notes after them."], "sort": "addition of the face's O–H to its tmm ligand and its Ru", "lengths_at_its_top_Å": {"O–H, parting": 0.99, "H–C, forming": 1.87, "Ru–O, forming": 2.7}, "bader_charge_of_the_gas's_atoms_at_its_end_e": 0.73, "barrier_eV": {"r²SCAN+rVV10": 1.07, "rev-vdW-DF2": 1.01, "optB88-vdW": 1.0, "HSE06-D3(BJ)": 1.14, "ωB97M-V": 1.27, "spread": "0.27 eV (25%)"}, "top_eV": {"r²SCAN+rVV10": 0.46, "rev-vdW-DF2": 0.47, "optB88-vdW": 0.22, "HSE06-D3(BJ)": 0.44, "ωB97M-V": 0.63, "spread": "0.41 eV (89%)"}, "reaction_energy_eV": {"r²SCAN+rVV10": -0.94, "rev-vdW-DF2": -0.77, "optB88-vdW": -1.09, "HSE06-D3(BJ)": -0.95, "ωB97M-V": -1.05, "spread": "0.32 eV (34%)"}, "vibrations": "calculated", "log10_prefactor_per_second_at_250_C": 13.0, "notes_on_the_results": {"doubts": ["By r²SCAN+rVV10 at 250 °C its product mostly falls back, so its rate rests on the assumed further step, and would be higher if that is quicker.", "Its saddle is very loose, or another motion's.", "Its reaction energy is that of a lower form of the product, to which no way was calculated."]}}, "other_reactions": [{"equation": "Ru(tmm)(CO)₃ → Ru(tmm)(CO)₂* + CO", "r²SCAN+rVV10": {"top_eV": 1.2, "reaction_energy_with_the_by_product_in_the_gas_eV": 1.17}}]}}, "inhibitor_on_the_clean_surfaces": {"Cu(111)": {"cell": "0.88 nm², 64 atoms before the gas, 4×4 k-points and 570 eV", "whole_molecule": {"held_by": "1 bond between its O and the face's Cu", "shortest_distances_Å": {"its O to the face's Cu": 2.14}, "its_most_stretched_bond": "O–H, by 3%", "bader_charge_of_the_bound_molecule_e": -0.07, "binding_energy_eV": {"r²SCAN+rVV10": -0.59, "rev-vdW-DF2": -0.4, "optB88-vdW": -0.46, "spread": "0.19 eV (32%)"}, "vibrations": "calculated", "desorption": {"log10_prefactor_per_second_at_250_C": 16.8, "log10_rate_constant_per_second": {"r²SCAN+rVV10": [10.7, 11.9, 12.7], "rev-vdW-DF2": ["at once", "at once", "at once"], "optB88-vdW": [12.2, "at once", "at once"]}}}, "fastest_reaction_by_r²SCAN+rVV10_at_250_C": {"equation": "CF₃COOH → O₂CCF₃* + H*", "doubts": ["Some of these results are doubtful; see the notes after them."], "sort": "scission of its O–H bond", "lengths_at_its_top_Å": {"O–H, parting": 1.45}, "bader_charge_of_the_gas's_atoms_at_its_end_e": -1.01, "barrier_eV": {"r²SCAN+rVV10": 0.5, "rev-vdW-DF2": 0.53, "optB88-vdW": 0.54, "spread": "0.04 eV (8%)"}, "vibrations": "calculated", "log10_prefactor_per_second_at_250_C": 13.0, "notes_on_the_results": {"doubts": ["By r²SCAN+rVV10 at 250 °C its H could return within a second, so its rate holds only if that H is carried off."]}}, "log10_rate_of_the_fastest_reaction_per_site_per_second": {"r²SCAN+rVV10": [3.7, 3.2, 2.9], "rev-vdW-DF2": [1.1, 1.1, 1.1], "optB88-vdW": [1.7, 1.6, 1.6], "spread": [2.6, 2.1, 1.8]}}, "SiOCH": {"cell": "1.45 nm², 109 atoms before the gas, 1×1 k-points and 570 eV", "whole_molecule": {"held_by": "1 hydrogen bond between its H and the face's O and 1 hydrogen bond between its O and the face's H", "shortest_distances_Å": {"its H to the face's O": 1.76, "its O to the face's H": 1.83}, "bader_charge_of_the_bound_molecule_e": -0.02, "binding_energy_eV": {"r²SCAN+rVV10": -0.83, "rev-vdW-DF2": -0.76, "optB88-vdW": -0.88, "HSE06-D3(BJ)": -0.8, "ωB97M-V": -0.79, "spread": "0.12 eV (14%)"}, "vibrations": "calculated", "desorption": {"log10_prefactor_per_second_at_250_C": 17.5, "log10_rate_constant_per_second": {"r²SCAN+rVV10": [8.8, 10.4, 11.6], "rev-vdW-DF2": [9.6, 11.2, 12.2], "optB88-vdW": [8.2, 10.0, 11.2], "HSE06-D3(BJ)": [9.1, 10.7, 11.8], "ωB97M-V": [9.3, 10.9, 11.9], "spread": [1.4, 1.2, 1.0]}}}, "fastest_reaction_by_r²SCAN+rVV10_at_250_C": {"equation": "OH* + CF₃COOH → O₂CCF₃* + H₂O", "sort": "condensation of its O–H with the face's O–H group", "lengths_at_its_top_Å": {"O–H, parting": 1.94, "Si–O, parting": 2.3, "H–O, forming": 0.97, "Si–O, forming": 1.71}, "barrier_eV": {"r²SCAN+rVV10": 1.01, "rev-vdW-DF2": 1.04, "optB88-vdW": 1.03, "HSE06-D3(BJ)": 1.09, "ωB97M-V": 0.97, "spread": "0.12 eV (12%)"}, "reaction_energy_with_the_by_product_in_the_gas_eV": {"r²SCAN+rVV10": -0.03, "rev-vdW-DF2": 0.03, "optB88-vdW": -0.07, "HSE06-D3(BJ)": -0.01, "ωB97M-V": -0.07, "spread": "0.10 eV"}, "desorption_barrier_of_the_by_product_eV": {"r²SCAN+rVV10": 0.4, "rev-vdW-DF2": 0.33, "optB88-vdW": 0.41, "HSE06-D3(BJ)": 0.32, "ωB97M-V": 0.37, "spread": "0.09 eV (22%)"}, "vibrations": "calculated", "log10_prefactor_per_second_at_250_C": 12.2}, "log10_rate_of_the_fastest_reaction_per_site_per_second": {"r²SCAN+rVV10": [-3.3, -2.8, -2.3], "rev-vdW-DF2": [-4.5, -3.7, -3.1], "optB88-vdW": [-2.9, -2.4, -2.1], "HSE06-D3(BJ)": [-4.7, -3.8, -3.2], "ωB97M-V": [-3.3, -2.8, -2.3], "spread": [1.8, 1.4, 1.1]}, "other_reactions": [{"equation": "CF₃COOH → O₂CCF₃* + H*, opening one of the face's Si–O bonds", "notes_on_the_results": {"doubts": ["At 250 °C its product mostly falls back."]}}, {"equation": "CF₃COOH → C₂HO₂F₃(CH₃)*, with what it took from the face in brackets"}]}}, "inhibitor_layers": {"Cu(111)": {"form": "a layer of C₂O₂F₃ from CF₃COOH, held by O–Cu bonds (CF₃COOH → C₂O₂F₃* + ½ H₂)", "molecules_in_the_cell": 9, "molecules_per_nm2": 6.1, "height_Å": 4.6, "bonds_to_the_face": {"O–Cu": {"for_each_molecule": 2.4, "mean_Å": 2.04}}, "share_of_the_face_hidden_from_above": 1.0, "widest_opening_from_above_Å": 0.1, "widest_opening_with_one_missing_Å": 2.9, "energy_of_adding_the_first_eV": {"r²SCAN+rVV10": -0.92, "rev-vdW-DF2": -0.62, "optB88-vdW": -0.74, "spread": "0.30 eV (33%)"}, "loss_by_heat": {"equation": "C₂F₃O₂* → C₂F₃O* + O*", "doubts": ["An acid's layer on a metal may also decompose by C–F scission, which wasn't searched, and so may go far sooner than this.", "Some of these results are doubtful; see the notes after them."], "top_eV": {"r²SCAN+rVV10": 2.3, "rev-vdW-DF2": 2.3, "optB88-vdW": 2.33, "spread": "0.03 eV (1%)"}, "reaction_energy_eV": {"r²SCAN+rVV10": 1.88, "rev-vdW-DF2": 1.94, "optB88-vdW": 1.96, "spread": "0.08 eV (4%)"}, "vibrations": "calculated and estimated", "log10_rate_of_crossing_its_top_per_molecule_per_second": {"r²SCAN+rVV10": [-13.5, -8.4, -5.0], "rev-vdW-DF2": [-13.5, -8.4, -4.9], "optB88-vdW": [-14.0, -8.8, -5.2], "spread": [0.5, 0.4, 0.3]}, "notes_on_the_results": {"doubts": ["By r²SCAN+rVV10 at 250 °C its product mostly falls back, so its rate of crossing is an upper limit on its decomposing by this path.", "In C₂F₃O₂* → C₂F₃O* + O* nothing was followed to the gas. Its products lie where the path ended, which may be far above their lowest places. So the molecule may decompose nearly as fast as it crosses that top."]}}}, "SiOCH": {"form": "a layer of C₂O₂F₃ from CF₃COOH, held by O–Si bonds, in place of some of the face's OH (CF₃COOH + OH* → C₂O₂F₃* + H₂O)", "doubts": ["Some of these results are doubtful; see the notes after them."], "molecules_in_the_cell": 1, "molecules_per_nm2": 0.7, "height_Å": 2.3, "bonds_to_the_face": {"O–Si": {"for_each_molecule": 1.0, "mean_Å": 1.68}}, "share_of_the_face_hidden_from_above": 0.14, "widest_opening_from_above_Å": 12.0, "face's_protons_left_in_the_cell": {"O–H": 1}, "energy_of_adding_the_first_eV": {"r²SCAN+rVV10": -0.03, "rev-vdW-DF2": 0.03, "optB88-vdW": -0.07, "HSE06-D3(BJ)": -0.01, "ωB97M-V": -0.07, "spread": "0.10 eV"}, "loss_by_H₂": {"equation": "C₂F₃O₂* + H₂ → CF₃COOH + H*", "top_eV": {"r²SCAN+rVV10": 1.73, "rev-vdW-DF2": 1.67, "optB88-vdW": 1.73, "HSE06-D3(BJ)": 1.74, "ωB97M-V": 1.93, "spread": "0.26 eV (15%)"}, "reaction_energy_with_the_by_product_in_the_gas_eV": {"r²SCAN+rVV10": 1.11, "rev-vdW-DF2": 0.95, "optB88-vdW": 1.11, "HSE06-D3(BJ)": 0.96, "ωB97M-V": 1.09, "spread": "0.16 eV (14%)"}, "vibrations": "calculated", "log10_rate_per_molecule_per_second": {"r²SCAN+rVV10": [-18.4, -14.3, -11.5], "rev-vdW-DF2": [-17.7, -13.7, -11.0], "optB88-vdW": [-18.4, -14.3, -11.5], "HSE06-D3(BJ)": [-18.4, -14.3, -11.6], "ωB97M-V": [-20.7, -16.2, -13.1], "spread": [3.0, 2.5, 2.1]}}, "notes_on_the_results": {"doubts": ["By r²SCAN+rVV10 this form wouldn't be taken up in 100 s at 100 Pa and then stay for a second, between 100 and 300 °C, so the layer may not form.", "The layer that we call full hides 14% of the face, not counting the face's own groups, and has an opening 12.0 Å wide. Molecules in another form might fill that."]}}}, "precursor_on_a_full_layer": {"Cu(111)": {"cell": "1.48 nm², with 171 atoms in the slab and its layer, 2×2 k-points and a cutoff of 570 eV", "not_searched": ["The clean face's reaction Ru(tmm)(CO)₃ → C₇H₅O₃Ru* + H*, by C–H scission wasn't searched here."], "whole_molecule": {"held_by": "no bond or hydrogen bond, going by distances", "shortest_distances_Å": {"its C to an inhibitor's F": 3.11}, "height_of_its_Ru_above_the_undisturbed_layer's_highest_heavy_atom_Å": 4.4, "bader_charge_of_the_bound_molecule_e": 0.05, "binding_energy_eV": {"r²SCAN+rVV10": -0.34, "rev-vdW-DF2": -0.26, "optB88-vdW": -0.44, "spread": "0.18 eV (53%)"}, "vibrations": "estimated", "desorption": {"log10_rate_constant_per_second": {"r²SCAN+rVV10": ["at once", "at once", "at once"], "rev-vdW-DF2": ["at once", "at once", "at once"], "optB88-vdW": ["at once", "at once", "at once"]}}}, "fastest_reaction_by_r²SCAN+rVV10_at_250_C": {"equation": "[C₂F₃O₂]* + Ru(tmm)(CO)₃ → [C₂F₃O₂]Ru(tmm)(CO)₂* + CO, where the inhibitor's group is in square brackets", "doubts": ["Its way in between the inhibitors wasn't followed all the way from the gas, and may have a higher point."], "sort": "an attack at a lone pair of the inhibitor's O", "lengths_at_its_top_Å": {"Ru–C, parting": 3.26, "Ru–O, forming": 2.22}, "barrier_eV": {"r²SCAN+rVV10": 2.77, "rev-vdW-DF2": 2.85, "optB88-vdW": 2.51, "spread": "0.34 eV (12%)"}, "reaction_energy_with_the_by_product_in_the_gas_eV": {"r²SCAN+rVV10": 2.37, "rev-vdW-DF2": 2.38, "optB88-vdW": 2.0, "spread": "0.38 eV (16%)"}, "desorption_barrier_of_the_by_product_eV": {"r²SCAN+rVV10": 0.13, "rev-vdW-DF2": 0.11, "optB88-vdW": 0.18, "spread": "0.07 eV (54%)"}, "vibrations": "estimated", "log10_prefactor_per_second_at_250_C": 13.8}, "log10_rate_of_the_fastest_reaction_per_site_per_second": {"r²SCAN+rVV10": [-29.0, -23.4, -19.6], "rev-vdW-DF2": [-20.9], "optB88-vdW": [-24.7, -20.0, -16.7]}, "other_reactions": [{"equation": "Ru(tmm)(CO)₃ → Ru(tmm)(CO)₂* + CO*", "doubts": ["Some of these results are doubtful; see the notes after them."], "notes_on_the_results": {"doubts": ["At 250 °C its product mostly falls back.", "Its saddle wasn't followed down to the reactants and the products.", "The search drew one of the face's own Cu atoms 6.5 Å up, and the energies include that. No barrier to that was calculated.", "The search drew one of the face's own Cu atoms 6.8 Å up in the products, and the energies include that. No barrier to that was calculated."]}}]}, "SiOCH": "It wasn't calculated, since this layer isn't shown to stay at any of these temperatures, by any of the methods."}, "precursor_on_a_layer_with_one_molecule_missing": {"Cu(111)": {"cell": "1.48 nm², with 164 atoms in the slab and its layer, 2×2 k-points and a cutoff of 570 eV", "not_searched": ["The clean face's reaction Ru(tmm)(CO)₃ → C₇H₅O₃Ru* + H*, by C–H scission wasn't searched here.", "The products of scission of its Ru–tmm bond didn't keep their bonds as DFT relaxed them."], "whole_molecule": {"held_by": "no bond or hydrogen bond, going by distances", "shortest_distances_Å": {"its H to an inhibitor's F": 2.44}, "height_of_its_Ru_above_the_undisturbed_layer's_highest_heavy_atom_Å": 2.0, "bader_charge_of_the_bound_molecule_e": 0.03, "binding_energy_eV": {"r²SCAN+rVV10": -0.67, "rev-vdW-DF2": -0.53, "optB88-vdW": -0.85, "spread": "0.32 eV (48%)"}, "vibrations": "estimated", "desorption": {"log10_prefactor_per_second_at_250_C": 17.6, "log10_rate_constant_per_second": {"r²SCAN+rVV10": [10.9, 12.2, 13.1], "rev-vdW-DF2": [12.6, "at once", "at once"], "optB88-vdW": [8.7, 10.4, 11.6], "spread": [3.9, null, null]}}}, "fastest_reaction_by_r²SCAN+rVV10_at_250_C": {"equation": "[C₂F₃O₂]* + Ru(tmm)(CO)₃ → [C₂F₃O₂]Ru(tmm)(CO)₂* + CO, where the inhibitor's group is in square brackets", "doubts": ["Its by-product was started where a simple model of dispersion holds it well, so it may bind more strongly elsewhere on the surface."], "sort": "an attack at a lone pair of the inhibitor's O", "vibrations": "estimated", "notes_on_the_results": {"doubts": ["Its energy rises all the way to its products, with no transition state."]}}}, "SiOCH": "It wasn't calculated, since this layer isn't shown to stay at any of these temperatures, by any of the methods."}, "comparison": {"about": "These are calculated steps on ideal slabs, and no forecast of whether or where a film grows, even where the methods agree. A rule that we built on such steps called 22 of 50 published cases of selective deposition rightly (44%), where always saying “no selectivity” gets 25. What follows comes from the same states as the rates above. The precursor's uptake is how often an empty site gains it for at least a second. Where the bound molecule stays that long, every collision is assumed to count, less any that a calculated saddle before that state turns back. Otherwise it's the collisions times the chance of its likeliest reaction that leaves its central atom there. It has a range where a product can fall back or carry that atom off, or where the whole molecule, if it ignored its neighbours, would fill most sites but leaves within a second, as the further step that uses that state up takes a second or no time. Where r²SCAN+rVV10 has a by-product leave within that second, its calculated exit is the further step, and gives no range. By our own criterion the inhibitor stays where a lone molecule takes the layer's form within 100 s at 100 Pa, and then can't return to the gas within a second. A form that loses an H to a metal, or an acidic one to a bare metallic nitride's N or a metal's adsorbed O (whose hop to the metal is assumed), stays instead unless it's over 0.2 eV uphill in free energy, with that H adsorbed or gone as H₂ at 0.1 Pa, and always where we lack the H's energy. The layer is then taken to be complete, unless heat removes one of its molecules, or takes one over the top of a scission on a metal (other than a β hydrogen's), within a second, which may only thin it, and the precursor then has no rate. Nor has it where a form that wouldn't last crosses such a top, or loses one of two fragments other than H, sooner than it returns to the gas. Otherwise, where no form stays the surface is taken to be clean, though a few molecules may still break there, and where only another form does, whose layer wasn't calculated, the precursor has no rate. A layer is full by our own cut-off on what a further molecule gains, and a missing molecule's site is as it was before the inhibitor came. Further bonds, cross-links and reactions of a molecule's leftover ligands are left out, and only a few sorts of loss were searched. A form that has given off a by-product is assumed not to return, though on a hydroxylated oxide it might, by taking a neighbouring OH's proton.", "the_inhibitor's_fate": {"Cu(111)": {"note": "These leave out a possible way of decomposing, which wasn't searched.", "r²SCAN+rVV10": ["stays", "stays", "stays"], "rev-vdW-DF2": ["stays", "stays but may not fill its layer", "stays but may not fill its layer"], "optB88-vdW": ["stays", "stays", "stays"]}, "SiOCH": {"r²SCAN+rVV10": ["reacts too slowly to stay", "reacts too slowly to stay", "reacts too slowly to stay"], "rev-vdW-DF2": ["reacts too slowly to stay", "reacts too slowly to stay", "reacts too slowly to stay"], "optB88-vdW": ["reacts too slowly to stay", "reacts too slowly to stay", "reacts too slowly to stay"], "HSE06-D3(BJ)": ["reacts too slowly to stay", "reacts too slowly to stay", "reacts too slowly to stay"], "ωB97M-V": ["reacts too slowly to stay", "reacts too slowly to stay", "reacts too slowly to stay"]}}, "log10_of_the_precursor's_uptake_on_Cu(111)_over_that_on_SiOCH": {"without the inhibitor": {"r²SCAN+rVV10": [10.9, "8.8 to 10.2", "5.8 to 11.0"], "rev-vdW-DF2": [6.0, "2.7 to 7.3", "0.8 to 8.3"], "optB88-vdW": ["3.1 to 5.0", "0.7 to 5.3", "-1.4 to 6.6"], "spread": [7.8, 7.2]}}, "at_250_C": {"the inhibitor": "By r²SCAN+rVV10, on Cu(111) the inhibitor stays, and on SiOCH it reacts too slowly to stay. On Cu(111) the layer's form lasts only if the H that it loses is carried off. On Cu(111) the layer may decompose far sooner than calculated, by a scission that wasn't searched. On Cu(111) no rate is given for the layer's loss by H₂. On SiOCH the inhibitor would react in about 10^2.8 s, so a longer dose or a slightly lower barrier would leave some of it.", "without the inhibitor": "By r²SCAN+rVV10, on Cu(111) the precursor is taken up by reacting (Ru(tmm)(CO)₃ → Ru(tmm)(CO)₂* + CO*), at very roughly 10^3 s⁻¹, or at about 10^4 s⁻¹ if the product of another path (Ru(tmm)(CO)₃ → Ru(CO)₃* + tmm*), which can fall back, is used up at once. On Cu(111) the top is approximate, so the rate is rough. On SiOCH the precursor is taken up by reacting (O–H* + Ru(tmm)(CO)₃ → O–Ru(CO)₃(tmm·H)*), at about 10^-6 s⁻¹. On SiOCH that reaction may have an easier way than the one that is given, so the rate may be too low. Its calculated uptake is at least tenfold faster on Cu(111) by r²SCAN+rVV10 and rev-vdW-DF2, but left undecided between the two by optB88-vdW."}}, "run_times": {"about": "Measured hours of all the calculations that this pair draws on, most of which other records share. A card is a GPU.", "programs": ["dft", "dft", "PET-MAD-S 1.6.0", "dft-python", "simple-dftd3 1.7"], "r²SCAN+rVV10": {"core_hours": 2402.25, "card_hours": 0.31}, "rev-vdW-DF2": {"core_hours": 412.6}, "optB88-vdW": {"core_hours": 367.92}, "HSE06-D3(BJ)": {"core_hours": 8.46, "card_hours": 0.13}, "ωB97M-V": {"core_hours": 16.18, "card_hours": 0.27}, "searches, and other runs": {"core_hours": 1217.22, "card_hours": 0.26}}}